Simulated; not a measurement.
{"formula": "C12H14N2O3", "space_group": "P-1", "property": "refractive index and optical absorption", "method": {"name": "r²SCAN+rVV10 by independent particles, moved to HSE06's gap, without excitons, local fields, phonons or spin–orbit coupling", "program": "dft", "known_error": "In our tests on three crystals of molecules or rare-gas atoms the refractive index was 6 to 9% too high, partly because their relaxed cells are denser than the measured ones."}, "notes": ["Local fields, which are strong in a molecule or a molecular ion, would lower the index most along its bonds, and can halve the birefringence, though they hardly changed a carbonate's.", "The onsets rest on HSE06's gap, which is too narrow in such crystals, and leave out excitons, which lower a real edge and so take back much of that error, or reverse it. In our two tests, that gap lay 0.3 and 0.4 eV above the measured edge of absorption.", "Coordinates of k are in the reciprocal axes of the conventional cell.", "The remaining notes are on the crystal's structure and ground state.", "In a crystal of molecules, the gap in r²SCAN+rVV10 was typically 35 to 45% narrower than by G₀W₀ in our tests."], "caution": "The crystal's structure or ground state is in some doubt; see the notes after the results.", "values": {"refractive_index_at_long_wavelengths": 1.88, "electronic_permittivity": 3.6, "refractive_index_at_589_nm": 2.06, "refractive_index_at_589_nm_by_polarisation": {"at 48° from c": 1.57, "at 51° from a": 2.0, "at 29° from b": 2.6}, "birefringence_at_long_wavelengths": 0.629, "birefringence_at_589_nm": 1.029, "abbe_number": 3.4, "onset_of_direct_absorption_at_1_per_μm_eV": 2.77, "onset_above_band_gap_eV": 0.03, "onset_of_direct_absorption_at_10_per_μm_eV": 2.77, "direct_absorption_at_589_nm_per_μm": 0, "efficiency_of_an_ideal_solar_cell_0.5_μm_thick_by_direct_absorption_percent": 7.5}, "structure": {"cell": {"a": 5.312, "b": 10.093, "c": 10.085, "alpha": 81.42, "beta": 78.33, "gamma": 84.87}, "sites": [["C", "2i", 0.0228, 0.4035, 0.2657], ["C", "2i", 0.0406, 0.6476, 0.2324], ["C", "2i", 0.1301, 0.3462, 0.8601], ["C", "2i", 0.1201, 0.5173, 0.2937], ["C", "2i", 0.0982, 0.8885, 0.1706], ["C", "2i", 0.125, 0.7817, 0.4021], ["C", "2i", 0.153, 0.5852, 0.82], ["C", "2i", 0.2288, 0.4596, 0.884], ["C", "2i", 0.3081, 0.0038, 0.3216], ["C", "2i", 0.3064, 0.981, 0.1761], ["C", "2i", 0.337, 0.8694, 0.4103], ["C", "2i", 0.33, 0.4943, 0.3716], ["H", "2i", 0.0635, 0.1692, 0.5588], ["H", "2i", 0.0927, 0.0615, 0.7983], ["H", "2i", 0.0937, 0.3059, 0.3084], ["H", "2i", 0.137, 0.685, 0.465], ["H", "2i", 0.1174, 0.8665, 0.0662], ["H", "2i", 0.1254, 0.0563, 0.3623], ["H", "2i", 0.1953, 0.2501, 0.9088], ["H", "2i", 0.2748, 0.0763, 0.1128], ["H", "2i", 0.3253, 0.8816, 0.5174], ["H", "2i", 0.3655, 0.4514, 0.9514], ["H", "2i", 0.4505, 0.579, 0.366], ["H", "2i", 0.4623, 0.0683, 0.322], ["H", "2i", 0.5245, 0.8181, 0.3765], ["H", "2i", 0.4941, 0.9365, 0.1309], ["O", "2i", 0.1681, 0.8141, 0.7973], ["O", "2i", 0.3796, 0.386, 0.4359], ["O", "2i", 0.4226, 0.6916, 0.9159], ["N", "2i", 0.1258, 0.7618, 0.2604], ["N", "2i", 0.2542, 0.7037, 0.8456]], "relaxed_in": "r²SCAN+rVV10", "starting_structure": "a measured one from the Crystallography Open Database"}, "ground_state": {"method": "r²SCAN+rVV10", "program": "dft", "energy_above_hull_meV_per_atom": 289, "magnetic_order": "none"}, "notes_on_the_results": {"notes": ["Every transition is moved up by 0.74 eV, which makes the least direct gap 2.77 eV, as in HSE06. The band gap in HSE06 is 2.74 eV, and without phonons nothing is absorbed between the two.", "The transition across r²SCAN+rVV10's least direct gap, at a point near k = (−0.46, 0.09, 0.32), is weak: its Kane energy 2|p|²/m is 0.29 eV, as a mean over polarisations. The first transition at that point whose mean Kane energy is 1 eV or more lies 1.86 eV higher. But absorption is strong just above that gap, so the transition across the least direct gap doesn't describe the edge.", "Some polarisation reaches 1 per μm at 2.77 eV, and at 3.81 eV all of them do, a spread of 1.05 eV. The first polarisation lies at 34° from b and the last at 45° from c, 74° apart.", "Up to 10 eV, the mean ε₂, smoothed by 0.1 eV, has peaks of 6.5 at 2.9 eV, 3.0 at 5.3 eV, 2.4 at 6.9 eV and 1.0 at 7.7 eV.", "The mean indices, the absorption, its onsets and the efficiency are from n and k averaged over the three principal polarisations, whose permittivities are the eigenvalues of the complex tensor. The electronic permittivity is the mean of those eigenvalues in the static limit, and so needn't be the mean index squared.", "Sunlight (AM1.5G) offers 3.6 mA/cm² above the band gap of 2.74 eV, of which a film 500 nm thick on a mirror, with no reflection at its front, absorbs 3.4. With only the radiative loss of a perfect absorber with that gap, a film's efficiency would be 7.5%.", "The remaining notes are on the crystal's structure and ground state.", "Its volume ends 9% smaller and its cell's a ends 7% shorter than in the measured structure from which it began. The calculation leaves out thermal and zero-point expansion."]}, "run_times": {"this_property": ["HSE06 single point with band energies (62 atoms, 20 k-points, bands at 10 k-points): 58 s on 32 vCPUs (Intel Xeon).", "r²SCAN+rVV10 single point with independent-particle optics (62 atoms, 40 k-points, 20-point k-mesh for the optics, 226 bands, k·p interpolation between the k-points): 36 s on 16 vCPUs (AMD EPYC).", "r²SCAN+rVV10 single point with independent-particle optics (62 atoms, 40 k-points, 1 k-point for the optics, 78 empty bands): 31 s on 16 vCPUs (Intel Xeon).", "Together these used 49 vCPU-minutes."]}}